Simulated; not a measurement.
{"formula": "K2PdS8O26", "space_group": "P-1", "property": "surface energy and band edges", "of": {"face": "(0 1 0)", "termination": "O, with O at 0.17 Å and O at 1.00 Å beneath it as cut"}, "method": {"name": "r²SCAN on a slab, with HSE06 for the band edges that are marked so", "program": "dft", "known_error": "In our tests on ten faces, ionisation energies were on average 0.4 eV off in HSE06 and 0.8 in r²SCAN, and up to 1.1 and 1.7 too low (MgO), and seven faces' affinities 0.3 and 0.4 eV off on average, and up to 0.9 and 1.2; the surface energy is untested."}, "notes": ["The cut breaks 6.0 K–O (2.86 to 2.92 Å) bonds per nm², for the two new faces together.", "The slab is bare and stoichiometric. A learned potential (PET-OMat) chose its cut and starting positions, from which r²SCAN relaxed it, with its middle held. A reconstruction may have been missed.", "The remaining notes are on the crystal's structure and ground state.", "In our tests on compounds of Rh, Ir, Pd, Pt or Au with oxygen or a halogen, the gap in r²SCAN was typically 30 to 50% narrower than HSE06's, which may itself be too wide."], "caution": "Some of these results are doubtful; see the notes after them.", "structure": {"cell": {"a": 7.427, "b": 8.743, "c": 8.993, "alpha": 79.04, "beta": 90.18, "gamma": 71.87}, "sites": [["K", "2i", 0.3737, 0.7329, 0.6461], ["Pd", "1a", 0, 0, 0], ["S", "2i", 0.1292, 0.6838, 0.2725], ["S", "2i", 0.1706, 0.1741, 0.2048], ["S", "2i", 0.2784, 0.2205, 0.6884], ["S", "2i", 0.3752, 0.3071, 0.9675], ["O", "2i", 0.0207, 0.7535, 0.7623], ["O", "2i", 0.083, 0.3573, 0.6822], ["O", "2i", 0.089, 0.7616, 0.1097], ["O", "2i", 0.149, 0.7863, 0.373], ["O", "2i", 0.1937, 0.3291, 0.0588], ["O", "2i", 0.2041, 0.0348, 0.1252], ["O", "2i", 0.2538, 0.5194, 0.2939], ["O", "2i", 0.2574, 0.071, 0.6653], ["O", "2i", 0.3219, 0.1457, 0.3146], ["O", "2i", 0.3547, 0.46, 0.87], ["O", "2i", 0.3505, 0.1766, 0.8672], ["O", "2i", 0.4009, 0.2956, 0.605], ["O", "2i", 0.4578, 0.7813, 0.9375]], "relaxed_in": "r²SCAN", "starting_structure": "a calculated one from the Materials Project", "slab": {"atoms": 111, "thickness_A": 24.4, "surface_cell": {"a": 7.43, "b": 8.99, "gamma": 89.8}}}, "values": {"surface_energy_J_per_m2": 0.084, "ionisation_energy_eV": 7.72, "electron_affinity_eV": 5.66, "ionisation_energy_hse06_eV": 8.93, "electron_affinity_hse06_eV": 5.12, "gap_at_face_eV": 2.07, "tensile_surface_stress_averaged_over_directions_N_per_m": 0.0, "outer_atoms_move_out_from_slab_middle_A": {"O": 0.0}}, "ground_state": {"method": "r²SCAN", "program": "dft", "energy_above_hull_meV_per_atom": 0, "magnetic_order": "none"}, "notes_on_the_results": {"notes": ["The face is weakly bound and r²SCAN lacks long-range dispersion forces, so its surface energy may be too low.", "The remaining notes are on the crystal's structure and ground state.", "The crystal's relaxation moved far from the starting structure."]}, "run_times": {"this_property": ["The learned potential PET-OMat, first guess at the structure, which DFT may not use (37 atoms): 13 s on 4 vCPUs (AMD EPYC).", "The learned potential PET-OMat, screening and relaxations of candidate slabs, 3 runs (at most 128 atoms): from 2.0 min (1 face) to 7.3 min (12 faces) on 16 vCPUs (Intel Xeon), summing to 13 min.", "r²SCAN relaxation in a fixed cell, 6 runs (cell with vacuum): from 64 s (74 atoms, 6 k-points, 13 steps) to 3.6 min (185 atoms, 4 k-points, 12 steps) on 16 vCPUs (AMD EPYC), summing to 12 min.", "r²SCAN single point, 12 runs: from 9 s (37 atoms, 3×3×3 k-mesh) to 66 s (185 atoms, 4 k-points, cell with vacuum) on 16 vCPUs (AMD EPYC), summing to 5.4 min.", "r²SCAN single point with band energies, 5 runs: from 9 s (37 atoms, 18 k-points, bands at 1 k-point) to 2.8 min (185 atoms, 4 k-points, bands at 14 k-points, cell with vacuum) on 16 vCPUs (AMD EPYC), summing to 7.0 min.", "HSE06 single point with band energies (37 atoms, 18 k-points, bands at 4 k-points): 27 s on 32 vCPUs (AMD EPYC).", "HSE06 single point, 3 runs (4 k-points, cell with vacuum): from 71 s (74 atoms) to 5.0 min (111 atoms) on 16 vCPUs (AMD EPYC), summing to 7.7 min.", "Together these used 12 vCPU-hours.", "These runs were for 3 cuts of its faces together."]}}